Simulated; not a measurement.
{"formula": "Rb4AgNp3O12", "space_group": "Im-3m", "property": "electric field gradients and quadrupole couplings", "method": {"name": "r²SCAN+U (U = 1 eV on Np)", "program": "dft", "known_error": "In our tests on 74 crystals, none a known magnet or with a U, 83 quadrupole couplings lay typically 10% from the measured ones, but small ones can be far off, and in four salts with nearly degenerate d orbitals Fe's Mössbauer splittings were mostly 1.6 to 3 times too large."}, "notes": ["The gradients are for atoms at rest. Vzz is the tensor's principal value of largest size. A coupling is the size of eQVzz/h, for the isotope's tabulated quadrupole moment Q (Stone, IAEA, INDC(NDS)-0833, 2021). A site's number counts its element's sites in the structure's order.", "Spin–orbit coupling is left out, which can move the gradients at and beside Np. In our tests it moved some heavy elements' by next to nothing, and Bi's in Bi₂Se₃ by over half.", "The gradients are those of the magnetic state, whose order, uneven filling of the orbitals or slight distortion can give a site a gradient or an asymmetry that the structure's symmetry forbids. Where it makes a site's atoms differ, the largest is given. An NQR line leaves out the hyperfine field of that order, which would split it.", "The remaining notes are on the crystal's structure and ground state.", "The ground state's moments on neptunium are the spins alone, without the orbital moments that spin–orbit coupling brings. The real moments on neptunium, and their order, may be quite different, or they may vanish.", "r²SCAN+U can choose the wrong magnetic order, or give one to a crystal that really has none."], "caution": "Some of these results are doubtful; see the notes after them.", "structure": {"cell": {"a": 8.614}, "sites": [["Rb", "8c", 0.25, 0.25, 0.25], ["Ag", "2a", 0, 0, 0], ["Np", "6b", 0, 0.5, 0.5], ["O", "12d", 0.25, 0, 0.5], ["O", "12e", 0.2787, 0, 0]], "relaxed_in": "r²SCAN+U (U = 1 eV on Np)", "starting_structure": "a calculated one from the Alexandria database"}, "values": {"sites": {"Rb": {"Vzz_1e21_V_per_m2": 1.2, "asymmetry": 0.0, "Vzz_axis": "along ⟨111⟩", "isotope": "87Rb", "quadrupole_coupling_size_MHz": 3.87, "highest_NQR_line_MHz": 1.93}, "Ag": {"Vzz_1e21_V_per_m2": 0.0}, "Np": {"Vzz_1e21_V_per_m2": null}, "O1": {"Vzz_1e21_V_per_m2": 3.64, "asymmetry": 0.0, "isotope": "17O", "quadrupole_coupling_size_MHz": 2.25, "highest_NQR_line_MHz": 0.676}, "O2": {"Vzz_1e21_V_per_m2": 7.19, "asymmetry": 0.0, "isotope": "17O", "quadrupole_coupling_size_MHz": 4.45, "highest_NQR_line_MHz": 1.33}}}, "ground_state": {"method": "r²SCAN+U", "program": "dft", "energy_above_hull_meV_per_atom": 17, "magnetic_order": "antiferromagnetic"}, "notes_on_the_results": {"notes": ["In 10²¹ V/m², Vzz comes out as +69.0 (asymmetry 0.00) at Np. That isn't given as a value, since the f shell may be partly filled, and this calculation can't be relied on for which of its orbitals are filled.", "Among the atoms of Rb, Vzz lies along 4 different directions.", "At O1 and O2, a coarser mesh of k-points may change the gradient by up to a quarter, or by 0.04 × 10²¹ V/m² where it is small.", "The remaining notes are on the crystal's structure and ground state.", "The electrons with a U may settle in several states, and this is the lowest that a search found in this cell.", "The ground state's Fermi level lies about 0.2 eV below a gap of about 1.7 eV, with 2 holes between them for every 40 atoms. A functional without exact exchange, or a high symmetry, can spread out a carrier that the real crystal traps.", "The crystal comes out as a metal with its U, which suits insulators: a U favours moments, and an order of charges or orbitals that would open a gap can be missed."]}, "run_times": {"this_property": ["r²SCAN+U single point with electric field gradients, 2 runs (40 atoms, spin-polarised): 45 s (5×5×5 k-mesh) and 54 s (256 k-points) on 16 vCPUs (Intel Xeon)."]}}